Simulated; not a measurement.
{"material": "anatase TiO₂, as a (001) film clamped to the lattice of LaNiO₃", "wanted": "its permittivity, soft modes and gap, as a capacitor's dielectric", "series": ["anatase TiO₂, as a (001) film clamped to the lattice of an electrode: the electrode changes", "anatase TiO₂, as a (001) film strained towards the lattice of LaNiO₃: the share of the misfit changes"], "method": "Plane-wave PAW DFT in VASP 6.6.1 (a patched build, r10), at 0 K and without spin, in a neutral periodic cell, Ti₈O₁₆. It has a cutoff of 600 eV, mostly the GW potentials, a correction for Pulay stress, and 8 k-points, moved a quarter of a step off Γ. The learned potential PET-MAD searched for distortions from 33 shaken starts, and PBEsol relaxed its lowest minimum. Each functional relaxed the atoms and the lattice itself, and went on downhill wherever a vibration at Γ was unstable, alone or with a strain, whose stiffness was taken from the learned potential. So only distortions with this cell's period were tried. The film is a bulk cell with no surfaces, which can stretch and shear out of its plane. Its strain is counted from the stress-free cell's lattice in the same functional, made tetragonal at its own volume, and is positive in tension. The electrode gives only its lattice, which is relaxed in that functional without spin. The misfit is between the two crystals' lattices, each averaged to its ideal phase's symmetry. Force constants are by central differences: along all 69 directions in PBEsol, and along the soft and polar ones (15 in r²SCAN+rVV10 and 15 in the LDA) in the others, with PBEsol's between the rest. Optical permittivities and Born charges are by perturbation theory, which VASP doesn't have for meta-GGAs. So each permittivity that is labelled r²SCAN+rVV10 has that functional's structure and forces, but PBEsol's optical part and Born charges on that structure. For fields of 1 MV/cm, the atoms are relaxed at fixed strain under the field's forces on their zero-field Born charges, with the symmetry that the field leaves. Gaps are on a finer mesh through Γ. A hybrid's is for the r²SCAN+rVV10 structure, as PBEsol's gap there plus the hybrid's change from it on a coarse mesh. The dielectric-dependent hybrid is PBE0 with its share of exact exchange set to 1 over PBEsol's mean optical permittivity there.", "definitions": "Permittivities are relative and at fixed strain, for one domain with classical ions at 0 K, and have no part from moving walls, hopping defects or carriers. a, b and c are the conventional axes of the ideal anatase structure, as this cell deforms them. Where it shears them, values along a, b and c are along the three perpendicular directions that lie nearest to them. A mean is a third of the trace. A numerical range is for every force constant being 0.1 eV/Å² stiffer or softer, and a permittivity is given as over a value where a direction that carries a dipole is too flat to resolve. The permittivity between two fields is the change in electric displacement over the change in field, each applied to the relaxed cell. An axis's soft mode is the lowest transverse vibration that gives at least a tenth of the ions' permittivity along it, or else the one that gives most. Where several give about a tenth, a slight change in the forces can change which that is. Even with no strain, a film's plane can split equal vibrations, and so their share. A negative frequency is an imaginary one. A polar distortion is one that allows a polarisation which the ions on their ideal sites wouldn't, and may be only a dopant's off-centring. Shifts are from the nearest ideal sites, less the anions' mean shift. Their polarisation has no part from the electrons, and includes that of the atoms that move around a dopant or vacancy, which isn't ferroelectricity. Space groups hold within 0.012 Å, and coordinations are Hoppe's effective ones. A cell's framework is the bonds of the cations on Ti's sites, up to 1.3 times each one's mean length. The cell counts as its phase while it keeps most of the ideal framework's bonds, gains few others, and keeps roughly its shape, so it may be tilted, distorted, or rebuilt around a dopant.", "known_errors": ["Against measurements, where the first method is judged by marks that were set beforehand. In these checks alone, a cell with any polar distortion counts as having a 1/ε of 0, since none of the measured crystals is ferroelectric.", "1/ε of rutile, anatase, SnO₂ and GeO₂ at room temperature, in r²SCAN+rVV10, PBEsol and the LDA: 7 values are off by a mean 27%, 31% and 21%, or with signs −23%, −31% and −19% (mark 20%). That misses.", "1/ε of rutile, titanates and BaZrO₃ under 50 K, in r²SCAN+rVV10, PBEsol and the LDA: 6 values are off by a mean 32%, 49% and 31%, or with signs −27%, −49% and −2.7% (mark 20%). That misses.", "1/ε between undoped oxides or their axes, in r²SCAN+rVV10, PBEsol and the LDA: 20 changes are off by 23%, 24% and 26% of their mean size (mark 50%); the sign is right in 20, 20 and 20 of 20 (mark 80%). That passes. Scored again afterwards, with each polar cell's own permittivity: 20 changes are off by 24%, 26% and 26% of their mean size; the sign is right in 20, 19 and 20 of 20.", "Anatase's soft mode under strain, with no measurement on strained rutile, in r²SCAN+rVV10, PBEsol and the LDA: 3 changes are off by 113%, 121% and 62% of their mean size (mark 50%); the sign is right in 3, 3 and 3 of 3 (mark 100%). That misses.", "SrTiO₃'s permittivity between ±1 MV/cm at room temperature, from a fit that is probably extrapolated, and which of two directions in rutile a field lowers more, in r²SCAN+rVV10, PBEsol and the LDA: 1 value is off by 39%, 54% and 17%, or with signs 39%, 54% and 17% (mark 30%); the sign is right in 1, 1 and 1 of 1 (mark 100%). That misses.", "Undoped oxides' soft modes at room temperature, in r²SCAN+rVV10, PBEsol and the LDA: 11 values are off by a mean 17%, 27% and 15%, or with signs −14%, −27% and −9% (mark 15%). That misses.", "Lattice constants from rutile to RuO₂, IrO₂ and SnO₂, in r²SCAN+rVV10, PBEsol and the LDA: 6 changes are off by 10%, 17% and 16% of their mean size (mark 20%); the sign is right in 6, 6 and 6 of 6 (mark 100%). That passes.", "Undoped oxides' lattice constants at room temperature, in r²SCAN+rVV10, PBEsol and the LDA: 12 values are off by a mean 0.2%, 0.3% and 1.2%, or with signs −0.2%, −0.3% and −1.2% (mark 0.5%). That passes.", "Undoped oxides' optical permittivity, which for the first method is PBEsol's on its structure, in r²SCAN+rVV10, PBEsol and the LDA: 7 values are off by a mean 15%, 16% and 15%, or with signs 15%, 16% and 15% (mark 10%). That misses.", "Undoped oxides' gaps, mostly optical ones, in HSE06, the dielectric-dependent hybrid, r²SCAN+rVV10, PBEsol and the LDA: 18 values are off by a mean 8%, 6%, 29%, 42% and 40%, or with signs −2.6%, 3.0%, −29%, −42% and −40% (mark 10%); 11 changes are off by 38%, 20%, 38%, 48% and 43% of their mean size (mark 50%); the sign is right in 10, 11, 10, 9 and 10 of 11 (mark 80%). That passes.", "A ferroelectric cell's permittivity is that of one frozen domain. So a dopant or strain that makes it more polar can lower it here, and yet raise it at room temperature, by bringing the Curie point nearer. No such permittivity has a check against measurements.", "A finer k-mesh moved a soft mode's force constant by up to 0.1 eV/Å² in rutile, anatase and SrTiO₃, which is about 3% of a permittivity of 100, and 30% of one of 1,000. Equivalent axes can differ by as much. Four cases were repeated whole on finer meshes, which moved their gaps by under 1%.", "In the first 63 repeats in Quantum ESPRESSO, with other potentials, PBEsol's 1/ε differed by a median 3%. Soft crystals differed more: KTaO₃'s permittivity was about 330 here and 2,500 there, and BaO's 109 and 75.", "The learned potential slightly favours polar forms. Of the first 135 cells that were searched again from another seed, two ended lower, by 1 and 4 meV per formula unit. "], "static_permittivity_normal_to_the_film": {"r²SCAN+rVV10": 27.4, "PBEsol": 29.3, "LDA": 27.3}, "static_permittivity_along_a_b_c": {"r²SCAN+rVV10": [71.3, 71.3, 27.4], "PBEsol": [76.3, 76.3, 29.3], "LDA": [58.4, 58.4, 27.3]}, "mean_static_permittivity": {"r²SCAN+rVV10": 56.6, "PBEsol": 60.7, "LDA": 48.1}, "optical_permittivity_along_a_b_c": {"PBEsol on the r²SCAN+rVV10 structure": [6.89, 6.89, 6.35], "PBEsol": [6.88, 6.88, 6.33], "LDA": [6.91, 6.91, 6.32]}, "normal to the film": {"static_permittivity's_numerical_range": {"r²SCAN+rVV10": [27.2, 27.6], "PBEsol": [29.1, 29.5], "LDA": [27.2, 27.5]}, "permittivity_between_fields_of_±1_MV_per_cm": {"r²SCAN+rVV10": 27.5, "PBEsol": 29.3, "LDA": 27.4}, "polarisation_gained_in_each_field_uC_per_cm2": {"r²SCAN+rVV10": [2.34, 2.34], "PBEsol": [2.5, 2.5], "LDA": [2.34, 2.34]}, "energy_stored_in_each_field_J_per_cm3": {"r²SCAN+rVV10": [1.16, 1.16], "PBEsol": [1.23, 1.23], "LDA": [1.17, 1.17]}}, "soft_mode_along_a_b_c_per_cm": {"r²SCAN+rVV10": [219, 219, 346], "PBEsol": [209, 209, 331], "LDA": [233, 233, 350]}, "its_share_of_the_ions'_permittivity": {"r²SCAN+rVV10": [0.89, 0.89, 1.0], "PBEsol": [0.88, 0.88, 1.0], "LDA": [0.8, 0.8, 1.0]}, "the_cell's_lowest_and_highest_optical_vibration_per_cm": {"PBEsol": [66, 794]}, "gap_eV": {"r²SCAN+rVV10": 2.46, "PBEsol": 2.08, "LDA": 2.06, "HSE06": 3.61, "dielectric-dependent hybrid": 3.41}, "dielectric-dependent_hybrid's_share_of_exact_exchange": 0.149, "space_group": {"r²SCAN+rVV10": "I4_1/amd", "PBEsol": "I4_1/amd", "LDA": "I4_1/amd"}, "a_b_c_A": {"r²SCAN+rVV10": [3.806, 3.806, 9.418], "PBEsol": [3.796, 3.796, 9.456], "LDA": [3.759, 3.759, 9.397]}, "angles_deg": {"r²SCAN+rVV10": [90.0, 90.0, 90.0], "PBEsol": [90.0, 90.0, 90.0], "LDA": [90.0, 90.0, 90.0]}, "volume_per_formula_unit_A3": {"r²SCAN+rVV10": 34.1, "PBEsol": 34.06, "LDA": 33.19}, "mean_polar_shift_of_Ti_along_a_b_c_A": {"r²SCAN+rVV10": [0.0, 0.0, 0.0], "PBEsol": [0.0, 0.0, 0.0], "LDA": [0.0, 0.0, 0.0]}, "as_a_film": {"normal_along_a_b_c": [0.0, 0.0, 1.0], "electrode's_a_A": {"r²SCAN+rVV10": [3.806], "PBEsol": [3.796], "LDA": [3.759]}, "strain_of_a_that_sets_the_plane_percent": {"r²SCAN+rVV10": [0.82], "PBEsol": [0.68], "LDA": [0.44]}, "mean_stress_in_the_plane_GPa": {"r²SCAN+rVV10": 2.6, "PBEsol": 1.9, "LDA": 1.3}, "energy_over_the_stress-free_cell_meV_per_formula_unit": {"r²SCAN+rVV10": 4.4, "PBEsol": 2.8, "LDA": 1.2}}, "what_explains_them_in_r²SCAN+rVV10": {"by_element": {"Ti": {"mean_bond_A": 1.951, "shortest_bond_A": 1.941, "coordination": 6.0, "largest_shift_A": 0.0, "mean_PBEsol_born_charge_along_a_b_c_e": [6.54, 6.54, 5.8]}, "O": {"largest_shift_A": 0.01, "mean_PBEsol_born_charge_along_a_b_c_e": [-3.27, -3.27, -2.9]}}, "framework's_bonds": {"ideal": 48, "lost": 0, "new": 0}, "valence_edge": {"over_the_mean_potential_at_the_oxygen_cores_eV": 122.3, "elements'_shares": {"O": 0.97}}, "conduction_edge": {"over_the_mean_potential_at_the_oxygen_cores_eV": 124.77, "elements'_shares": {"Ti": 0.98}}}, "changes": {"from": "anatase TiO₂, as a (001) film at 0% biaxial strain", "1000 over the static permittivity normal to the film": {"r²SCAN+rVV10": 0.5, "PBEsol": 0.3, "LDA": 0.1, "methods_agree_on_the_sign": "too close to tell"}, "1000 over the mean static permittivity": {"r²SCAN+rVV10": -3.2, "PBEsol": -2.7, "LDA": -1.6, "methods_agree_on_the_sign": "yes"}, "the permittivity between fields of ±1 MV/cm normal to the film": {"r²SCAN+rVV10": -0.3, "PBEsol": -0.3, "LDA": 0.0, "methods_agree_on_the_sign": "too close to tell"}, "the gap, in eV": {"r²SCAN+rVV10": -0.09, "PBEsol": -0.06, "LDA": -0.05, "HSE06": -0.08, "dielectric-dependent hybrid": -0.09, "methods_agree_on_the_sign": "yes"}}, "r²SCAN+rVV10_structure": {"cell_A": [[3.806, 3.806, 0.0], [3.806, -3.806, 0.0], [0.0, 0.0, -9.418]], "fractional_positions": {"Ti": "0.0000 0.5000 0.5000; 0.5000 0.0000 0.5000; 0.2500 0.2500 0.2500; 0.0000 0.0000 0.0000; 0.2500 0.7500 0.7500; 0.7500 0.2500 0.7500; 0.7500 0.7500 0.2500; 0.5000 0.5000 0.0000", "O": "0.0000 0.5000 0.2905; 0.0000 0.5000 0.7095; 0.0000 0.0000 0.7905; 0.5000 0.0000 0.2905; 0.2500 0.2500 0.0405; 0.2500 0.2500 0.4595; 0.5000 0.0000 0.7095; 0.0000 0.0000 0.2095; 0.2500 0.7500 0.5405; 0.2500 0.7500 0.9595; 0.5000 0.5000 0.7905; 0.7500 0.2500 0.5405; 0.7500 0.7500 0.0405; 0.7500 0.7500 0.4595; 0.7500 0.2500 0.9595; 0.5000 0.5000 0.2095"}}, "run_times": ["a search with the learned potential PET-MAD, 3 runs (20 to 24 atoms): 60 to 127 s each on 16 vCPUs (AMD EPYC).", "PBEsol relaxation in VASP, 5 runs (20 to 24 atoms): 113 to 2,521 s each on 16 vCPUs (AMD EPYC, Intel Xeon).", "PBEsol forces on displaced atoms in VASP, 2 runs (24 atoms): 398 to 558 s each on 16 vCPUs (AMD EPYC).", "r²SCAN+rVV10 relaxation in VASP, 5 runs (20 to 24 atoms): 640 to 6,905 s each on 16 vCPUs (AMD EPYC, Intel Xeon).", "PBEsol permittivity and Born charges by perturbation theory in VASP, 3 runs (24 atoms): 573 to 895 s each on 16 vCPUs (AMD EPYC).", "r²SCAN+rVV10 forces on displaced atoms in VASP, 2 runs (24 atoms): 898 to 1,091 s each on 16 vCPUs (AMD EPYC).", "r²SCAN+rVV10 relaxation under constant forces in VASP (24 atoms): 493 s on 16 vCPUs (Intel Xeon).", "r²SCAN+rVV10 levels on a fine mesh in VASP (24 atoms): 606 s on 16 vCPUs (AMD EPYC).", "PBEsol relaxation under constant forces in VASP (24 atoms): 116 s on 16 vCPUs (AMD EPYC).", "PBEsol levels on a fine mesh in VASP, 3 runs (24 atoms): 251 to 283 s each on 16 vCPUs (AMD EPYC).", "LDA relaxation in VASP, 3 runs (20 to 24 atoms): 129 to 3,350 s each on 16 vCPUs (AMD EPYC, Intel Xeon).", "LDA forces on displaced atoms in VASP, 2 runs (24 atoms): 174 to 302 s each on 16 vCPUs (AMD EPYC, Intel Xeon).", "LDA permittivity and Born charges by perturbation theory in VASP (24 atoms): 461 s on 16 vCPUs (AMD EPYC).", "LDA relaxation under constant forces in VASP (24 atoms): 110 s on 16 vCPUs (AMD EPYC).", "LDA levels on a fine mesh in VASP (24 atoms): 176 s on 16 vCPUs (AMD EPYC).", "HSE06 single point in VASP, 2 runs (24 atoms): 485 to 638 s each on 32 vCPUs (AMD EPYC, Intel Xeon).", "dielectric-dependent hybrid single point in VASP (24 atoms): 546 s on 32 vCPUs (AMD EPYC)."]}